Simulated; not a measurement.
{"formula": "Cu2CoB2O6", "space_group": "P2_1/c", "property": "a calculation that gave no result", "of": {"calculation": "magnetocrystalline anisotropy", "settings": {"functional": "r2SCAN", "self-consistent": false}}, "method": {"name": "magnetocrystalline anisotropy, for the crystal as relaxed in r²SCAN+U (U = 3 eV on Cu and 2.3 eV on Co)", "program": "dft"}, "notes": ["The remaining notes are on the crystal's structure and ground state.", "In our tests on ten oxides and oxychlorides of divalent Cu, the gap in r²SCAN with a U missed measured ones by 0.4 eV on average, and was from 1.0 too narrow to 0.4 too wide.", "r²SCAN+U can choose the wrong magnetic order, or give one to a crystal that really has none.", "Where Cu is beyond divalent, the gap and the moments can be false: r²SCAN with a U gave both to LaCuO₃, whose films are paramagnetic metals (Wang et al., arXiv:2504.07369, 2025)."], "structure": {"cell": {"a": 3.235, "b": 14.884, "c": 9.107, "beta": 93.31}, "sites": [["Cu", "4e", 0.1718, 0.2418, 0.1211], ["Cu", "4e", 0.1872, 0.0434, 0.6375], ["Co", "4e", 0.318, 0.6362, 0.626], ["B", "4e", 0.3117, 0.6521, 0.0952], ["B", "4e", 0.3657, 0.0807, 0.1647], ["O", "4e", 0.1658, 0.1558, 0.7384], ["O", "4e", 0.1933, 0.1169, 0.0377], ["O", "4e", 0.1803, 0.573, 0.0362], ["O", "4e", 0.2697, 0.7329, 0.0283], ["O", "4e", 0.4134, 0.5051, 0.7033], ["O", "4e", 0.4922, 0.1523, 0.2626]], "relaxed_in": "r²SCAN+U (U = 3 eV on Cu and 2.3 eV on Co)", "starting_structure": "a measured one from the Crystallography Open Database"}, "ground_state": {"method": "r²SCAN+U", "program": "dft", "energy_above_hull_meV_per_atom": 33, "magnetic_order": "antiferromagnetic"}, "notes_on_the_results": {"notes": ["The anisotropy is not settled, since the spins' response to spin–orbit coupling comes out unstable. An unstable response may be the method's fault, or the calculated collinear order may be no minimum."]}, "run_times": {"this_calculation": ["r²SCAN single point with force-theorem magnetic anisotropy, stopped by an error, 3 runs (44 atoms, 24 k-points, spin-polarised): 6.0 to 8.5 min each on 16 vCPUs (AMD EPYC), summing to 21 min."]}}